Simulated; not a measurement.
{"formula": "CaLa5In3", "space_group": "P-62m", "property": "electric field gradients and quadrupole couplings", "method": {"name": "r²SCAN", "program": "dft", "known_error": "In our tests on 74 crystals, none a known magnet or with a U, 83 quadrupole couplings lay typically 10% from the measured ones, but small ones can be far off, and in four salts with nearly degenerate d orbitals Fe's Mössbauer splittings were mostly 1.6 to 3 times too large."}, "notes": ["The gradients are for atoms at rest. Vzz is the tensor's principal value of largest size. A coupling is the size of eQVzz/h, for the isotope's tabulated quadrupole moment Q (Stone, IAEA, INDC(NDS)-0833, 2021). A site's number counts its element's sites in the structure's order.", "Spin–orbit coupling is left out, which can move the gradients at and beside In. In our tests it moved some heavy elements' by next to nothing, and Bi's in Bi₂Se₃ by over half.", "The gradients are those of the magnetic state, whose order, uneven filling of the orbitals or slight distortion can give a site a gradient or an asymmetry that the structure's symmetry forbids. Where it makes a site's atoms differ, the largest is given. An NQR line leaves out the hyperfine field of that order, which would split it."], "caution": "Some of these results are doubtful; see the notes after them.", "structure": {"cell": {"a": 9.834, "c": 7.078}, "sites": [["Ca", "2e", 0, 0, 0.2457], ["La", "3f", 0.3415, 0, 0], ["La", "3g", 0.6744, 0, 0.5], ["La", "4h", "1/3", "2/3", 0.2744], ["In", "3f", 0.6748, 0, 0], ["In", "3g", 0.3362, 0, 0.5]], "relaxed_in": "r²SCAN", "starting_structure": "a calculated one from the Alexandria database"}, "values": {"sites": {"Ca": {"Vzz_1e21_V_per_m2": 0.01}, "La1": {"Vzz_1e21_V_per_m2": -7.42, "asymmetry": 0.59, "isotope": "139La", "quadrupole_coupling_size_MHz": 37.0, "highest_NQR_line_MHz": 7.63}, "La2": {"Vzz_1e21_V_per_m2": 4.63, "asymmetry": 0.07, "isotope": "139La", "quadrupole_coupling_size_MHz": 23.1, "highest_NQR_line_MHz": 4.94}, "La3": {"Vzz_1e21_V_per_m2": 7.48, "asymmetry": 0.0, "isotope": "139La", "quadrupole_coupling_size_MHz": 37.3, "highest_NQR_line_MHz": 7.98}, "In1": {"Vzz_1e21_V_per_m2": 2.51, "asymmetry": 0.51, "Vzz_axis": "at right angles to c", "isotope": "115In", "quadrupole_coupling_size_MHz": 46.8, "highest_NQR_line_MHz": 7.64}, "In2": {"Vzz_1e21_V_per_m2": -3.2, "asymmetry": 0.09, "Vzz_axis": "at right angles to c", "isotope": "115In", "quadrupole_coupling_size_MHz": 59.8, "highest_NQR_line_MHz": 9.96}}}, "ground_state": {"method": "r²SCAN", "program": "dft", "energy_above_hull_meV_per_atom": 0, "magnetic_order": "ferromagnetic"}, "notes_on_the_results": {"notes": ["By Löwdin's projections, In1's p orbital along the axis of Vzz holds 0.79 electrons, and the two across it 0.87 each on average; In2's p orbital along the axis of Vzz holds 0.80 electrons, and the two across it 0.84 each on average. These counts move charge from anions to cations, so they compare only between sites with like neighbours, and to about 0.03 electron. In our tests an imbalance of under 0.2 electron followed the gradient poorly.", "At Ca, La1, La2 and La3, a coarser mesh of k-points may change the gradient by up to a quarter, or by 0.04 × 10²¹ V/m² where it is small.", "At Ca the asymmetry comes out as 0.00, and 43Ca's coupling and highest NQR line as 0.008 and 0.0017 MHz. Only Vzz is given as a value, and it shows only that the gradient is near zero, since in a metal so small a one may be mostly the k-mesh's noise.", "The remaining notes are on the crystal's structure and ground state.", "The crystal's relaxation began in space group P6_3/mcm with 18 atoms in the primitive cell, and didn't keep that symmetry.", "DFT often gives a metal weak moments that the real one lacks, so this one's may not be real."]}, "run_times": {"this_property": ["r²SCAN single point with electric field gradients, 2 runs (36 atoms, spin-polarised): 3.2 min (75 k-points) and 5.5 min (108 k-points) on 16 vCPUs.", "r²SCAN single point (36 atoms, 100 k-points, spin-polarised): 5.3 min on 16 vCPUs (AMD EPYC).", "Together these used 3.7 vCPU-hours."]}}